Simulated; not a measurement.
{"series": "Permittivity and gap: Ruddlesden–Popper Ca₃M₂O₇, as a (001) film at 0% biaxial strain", "what_changes": "M", "about": "These values are gathered from the members' own records, and the series may have further members that aren't given here. A pair of members is compared in the methods that have both. The methods disagree on it if two put it in opposite orders, each by more than any stated margin, and it's otherwise too close to tell if one is within that margin. Signs are counted likewise. A percentage is null where the mean size is within the margin. Agreement between methods doesn't show that they're right.", "quantities": [{"quantity": "1000 over the static permittivity normal to the film", "methods_and_checks": [{"for": ["Hf", "Zr"], "about": "DFT in VASP at 0 K, in small ordered cells, from structures that the learned potential PET-MAD proposed. Each functional has its own relaxations. A ferroelectric cell's permittivity is that of one frozen domain. So a dopant or strain that makes it more polar can lower it here, and yet raise it at room temperature, by bringing the Curie point nearer. No such permittivity has a check against measurements. Of the checks against measurements that bear on such cells, r²SCAN+rVV10 passed 2 and missed 1, as the members' records say."}, {"for": ["Ti"], "about": "DFT in VASP at 0 K, in small ordered cells, from structures that the learned potential PET-MAD proposed. Each functional has its own relaxations. A ferroelectric cell's permittivity is that of one frozen domain. So a dopant or strain that makes it more polar can lower it here, and yet raise it at room temperature, by bringing the Curie point nearer. No such permittivity has a check against measurements. Of the checks against measurements that bear on such cells, r²SCAN+rVV10 passed 2 and missed 3, as the members' records say."}], "members": [{"member": "Hf", "note": "By formal charges, its ions' shifts give a polarisation in µC/cm² of 12.6 in r²SCAN+rVV10, 13.2 in PBEsol and 13.8 in the LDA.", "r²SCAN+rVV10": 53.6, "PBEsol": 48.0, "LDA": 48.7}, {"member": "Ti", "note": "By formal charges, its ions' shifts give a polarisation in µC/cm² of 10.5 in r²SCAN+rVV10, 13.6 in PBEsol and 11.9 in the LDA. Its own record lists a doubt.", "r²SCAN+rVV10": 38.6, "PBEsol": 37.4, "LDA": 40.4}, {"member": "Zr", "note": "By formal charges, its ions' shifts give a polarisation in µC/cm² of 13.9 in r²SCAN+rVV10, 14.4 in PBEsol and 14.9 in the LDA.", "r²SCAN+rVV10": 46.0, "PBEsol": 42.3, "LDA": 42.6}], "agreement": {"margin": 0.5, "all methods": {"on_each_member's_sign": {"agree": 3, "disagree": 0}, "on_each_pair's_order": {"agree": 3, "disagree": 0}}, "PBEsol against r²SCAN+rVV10": {"on_each_member's_sign": {"agree": 3, "disagree": 0}, "on_each_pair's_order": {"agree": 3, "disagree": 0}, "mean_difference": -3.5, "mean_absolute_difference_as_percent_of_the_mean_size": 7.6, "mean_absolute_difference_in_changes_between_members_as_percent_of_their_mean_size": 29.3}, "LDA against r²SCAN+rVV10": {"on_each_member's_sign": {"agree": 3, "disagree": 0}, "on_each_pair's_order": {"agree": 3, "disagree": 0}, "mean_difference": -2.17, "mean_absolute_difference_as_percent_of_the_mean_size": 7.3, "mean_absolute_difference_in_changes_between_members_as_percent_of_their_mean_size": 44.7}}}, {"quantity": "1000 over the mean static permittivity", "methods_and_checks": [{"for": ["Hf", "Zr"], "about": "DFT in VASP at 0 K, in small ordered cells, from structures that the learned potential PET-MAD proposed. Each functional has its own relaxations. A ferroelectric cell's permittivity is that of one frozen domain. So a dopant or strain that makes it more polar can lower it here, and yet raise it at room temperature, by bringing the Curie point nearer. No such permittivity has a check against measurements. Of the checks against measurements that bear on such cells, r²SCAN+rVV10 passed 2 and missed 1, as the members' records say."}, {"for": ["Ti"], "about": "DFT in VASP at 0 K, in small ordered cells, from structures that the learned potential PET-MAD proposed. Each functional has its own relaxations. A ferroelectric cell's permittivity is that of one frozen domain. So a dopant or strain that makes it more polar can lower it here, and yet raise it at room temperature, by bringing the Curie point nearer. No such permittivity has a check against measurements. Of the checks against measurements that bear on such cells, r²SCAN+rVV10 passed 2 and missed 3, as the members' records say."}], "members": [{"member": "Hf", "note": "By formal charges, its ions' shifts give a polarisation in µC/cm² of 12.6 in r²SCAN+rVV10, 13.2 in PBEsol and 13.8 in the LDA.", "r²SCAN+rVV10": 47.9, "PBEsol": 43.4, "LDA": 45.5}, {"member": "Ti", "note": "By formal charges, its ions' shifts give a polarisation in µC/cm² of 10.5 in r²SCAN+rVV10, 13.6 in PBEsol and 11.9 in the LDA. Its own record lists a doubt.", "r²SCAN+rVV10": 13.4, "PBEsol": 13.4, "LDA": 16.3}, {"member": "Zr", "note": "By formal charges, its ions' shifts give a polarisation in µC/cm² of 13.9 in r²SCAN+rVV10, 14.4 in PBEsol and 14.9 in the LDA.", "r²SCAN+rVV10": 40.1, "PBEsol": 36.8, "LDA": 39.5}], "agreement": {"margin": 0.5, "all methods": {"on_each_member's_sign": {"agree": 3, "disagree": 0}, "on_each_pair's_order": {"agree": 3, "disagree": 0}}, "PBEsol against r²SCAN+rVV10": {"on_each_member's_sign": {"agree": 3, "disagree": 0}, "on_each_pair's_order": {"agree": 3, "disagree": 0}, "mean_difference": -2.6, "mean_absolute_difference_as_percent_of_the_mean_size": 7.7, "mean_absolute_difference_in_changes_between_members_as_percent_of_their_mean_size": 13.0}, "LDA against r²SCAN+rVV10": {"on_each_member's_sign": {"agree": 3, "disagree": 0}, "on_each_pair's_order": {"agree": 3, "disagree": 0}, "mean_difference": -0.0333, "mean_absolute_difference_as_percent_of_the_mean_size": 5.8, "mean_absolute_difference_in_changes_between_members_as_percent_of_their_mean_size": 15.4}}}, {"quantity": "the permittivity between fields of ±1 MV/cm normal to the film", "methods_and_checks": [{"for": ["Hf", "Zr"], "about": "DFT in VASP at 0 K, in small ordered cells, from structures that the learned potential PET-MAD proposed. Each functional has its own relaxations. For such cells it has no check against measurements."}, {"for": ["Ti"], "about": "DFT in VASP at 0 K, in small ordered cells, from structures that the learned potential PET-MAD proposed. Each functional has its own relaxations. Of the checks against measurements that bear on such cells, r²SCAN+rVV10 passed none and missed 1, as the members' records say."}], "members": [{"member": "Hf", "r²SCAN+rVV10": 18.7, "PBEsol": 20.9, "LDA": 20.7}, {"member": "Ti", "note": "Its own record lists a doubt.", "r²SCAN+rVV10": 25.9, "PBEsol": 26.8, "LDA": 24.8}, {"member": "Zr", "r²SCAN+rVV10": 21.7, "PBEsol": 23.7, "LDA": 23.5}], "agreement": {"margin": 0.7, "all methods": {"on_each_member's_sign": {"agree": 3, "disagree": 0}, "on_each_pair's_order": {"agree": 3, "disagree": 0}}, "PBEsol against r²SCAN+rVV10": {"on_each_member's_sign": {"agree": 3, "disagree": 0}, "on_each_pair's_order": {"agree": 3, "disagree": 0}, "mean_difference": 1.7, "mean_absolute_difference_as_percent_of_the_mean_size": 7.7, "mean_absolute_difference_in_changes_between_members_as_percent_of_their_mean_size": 18.1}, "LDA against r²SCAN+rVV10": {"on_each_member's_sign": {"agree": 3, "disagree": 0}, "on_each_pair's_order": {"agree": 3, "disagree": 0}, "mean_difference": 0.9, "mean_absolute_difference_as_percent_of_the_mean_size": 7.4, "mean_absolute_difference_in_changes_between_members_as_percent_of_their_mean_size": 43.1}}}, {"quantity": "the gap, in eV", "methods_and_checks": ["DFT in VASP at 0 K, in small ordered cells, from structures that the learned potential PET-MAD proposed. Each functional has its own relaxations, but for the hybrids and any G₀W₀, which are on the r²SCAN+rVV10 structures. Of the checks against measurements that bear on such cells, HSE06 passed 1 and missed none, as the members' records say."], "members": [{"member": "Hf", "r²SCAN+rVV10": 5.02, "PBEsol": 4.42, "LDA": 4.39, "HSE06": 6.16, "dielectric-dependent hybrid": 6.81}, {"member": "Ti", "note": "Its own record lists a doubt.", "r²SCAN+rVV10": 2.91, "PBEsol": 2.54, "LDA": 2.52, "HSE06": 4.1, "dielectric-dependent hybrid": 4.22}, {"member": "Zr", "r²SCAN+rVV10": 4.55, "PBEsol": 4.0, "LDA": 4.01, "HSE06": 5.67, "dielectric-dependent hybrid": 6.22}], "agreement": {"margin": 0.02, "all methods": {"on_each_member's_sign": {"agree": 3, "disagree": 0}, "on_each_pair's_order": {"agree": 3, "disagree": 0}}, "PBEsol against r²SCAN+rVV10": {"on_each_member's_sign": {"agree": 3, "disagree": 0}, "on_each_pair's_order": {"agree": 3, "disagree": 0}, "mean_difference": -0.507, "mean_absolute_difference_as_percent_of_the_mean_size": 12.2, "mean_absolute_difference_in_changes_between_members_as_percent_of_their_mean_size": 10.9}, "LDA against r²SCAN+rVV10": {"on_each_member's_sign": {"agree": 3, "disagree": 0}, "on_each_pair's_order": {"agree": 3, "disagree": 0}, "mean_difference": -0.52, "mean_absolute_difference_as_percent_of_the_mean_size": 12.5, "mean_absolute_difference_in_changes_between_members_as_percent_of_their_mean_size": 11.4}, "HSE06 against r²SCAN+rVV10": {"on_each_member's_sign": {"agree": 3, "disagree": 0}, "on_each_pair's_order": {"agree": 3, "disagree": 0}, "mean_difference": 1.15, "mean_absolute_difference_as_percent_of_the_mean_size": 27.6, "mean_absolute_difference_in_changes_between_members_as_percent_of_their_mean_size": 3.3}, "dielectric-dependent hybrid against r²SCAN+rVV10": {"on_each_member's_sign": {"agree": 3, "disagree": 0}, "on_each_pair's_order": {"agree": 3, "disagree": 0}, "mean_difference": 1.59, "mean_absolute_difference_as_percent_of_the_mean_size": 38.2, "mean_absolute_difference_in_changes_between_members_as_percent_of_their_mean_size": 22.7}}}]}